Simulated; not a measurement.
{"formula": "PbHfO3", "space_group": "Pbam", "property": "the elastic constants, and the bulk, shear and Young's moduli", "method": {"name": "small strains, starting from the crystal as relaxed in MS2", "program": "VASP 6.6.1", "run_in": "MS2", "as_run": ["VASP strained the relaxed crystal, in MS2."], "in_general": "The cell is strained slightly along each independent direction, its atoms are relaxed, and the elastic constants are read from the stresses, in the ground state's own method and magnetic order. The moduli are Hill's means for a dense polycrystal at 0 K. They say how a perfect crystal gives at first, and nothing of when it yields or breaks. Our DFT code, VASP or ABINIT gives the forces and stresses, and our own scripts fit the constants to them. Outside our DFT code they also relax the atoms, and they correct VASP's stress for its cutoff."}, "notes": ["VASP strained the relaxed crystal, in MS2."], "values": {"bulk_modulus_in_GPa": 139, "shear_modulus_in_GPa": 78, "Young's_modulus_in_GPa": 196}, "structure": {"cell": {"a": 5.839, "b": 11.692, "c": 8.155}, "sites": [["Pb", "4g", 0.2098, 0.1293, 0], ["Pb", "4h", 0.204, 0.1237, 0.5], ["Hf", "8i", 0.2427, 0.3758, 0.2504], ["O", "4e", 0, 0, 0.2936], ["O", "4f", 0, 0.5, 0.2704], ["O", "4g", 0.2051, 0.9036, 0], ["O", "4h", 0.2285, 0.8451, 0.5], ["O", "8i", 0.0277, 0.2394, 0.2206]], "relaxed_in": "MS2", "starting_structure": "a measured one from the Crystallography Open Database"}, "notes_on_the_results": {"notes": ["Elastic constants in GPa (atoms relaxed under strains of about 1%, x along a and y in the plane of a and b): C₁₁ = 205, C₁₂ = 100, C₁₃ = 62.8, C₂₂ = 285, C₂₃ = 97.5, C₃₃ = 265, C₄₄ = 73.8, C₅₅ = 66.3, C₆₆ = 87.3.", "A polycrystal, by Hill's mean: bulk modulus 139 GPa, shear modulus 77.5 GPa, Young's modulus 196 GPa, Poisson's ratio 0.27."]}, "run_times": {"this_calculation": ["The learned potential PET-OMat, finite-difference Hessian to precondition DFT's relaxation, 7 runs (40 atoms): 9 to 17 s each on 4 vCPUs (AMD EPYC), summing to 1.8 min.", "VASP, MS2 relaxation in a fixed cell for the elastic constants, 6 runs (40 atoms, 36 k-points): from 23 min (4 steps) to 49 min (9 steps) on 32 vCPUs (AMD EPYC), summing to 3.7 h.", "VASP, MS2 relaxation in a fixed cell for the elastic constants (40 atoms, 36 k-points, 3 steps): 15 min on 16 vCPUs (Intel Xeon).", "Together these used 123 vCPU-hours."]}}